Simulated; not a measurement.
{"formula": "Li2SeO4·H2O", "space_group": "P2_1", "property": "orbital make-up of the electronic states", "method": {"name": "r²SCAN, with Löwdin's projections of the states", "program": "our DFT code", "known_error": "In our tests on 61 crystals, our DFT code and VASP agreed within 0.05 eV on a centre and 1 point on a share nine times in ten, but another choice of orbitals often changes a share by 10 to 60% of itself, and typically moves a centre by 0.1 eV, or by 0.3 for an early metal's d and 0.7 for a metal's p."}, "notes": ["Our DFT code projects the states on free atoms' orbitals, made orthogonal by Löwdin's method, and our own script averages over energy, so counts and shares are approximate.", "A shell's centre is the mean energy of the middle 80% of its filled states, over all its element's atoms, and its marks are the means around their 10% and 90% points. Its count includes its share of the bonds, so a formally empty shell has one too.", "What a shell has below the lowest energy that is counted, as in the 2s bands of N, O and F, is left out, so its count can be short.", "Energies are from the valence-band top, and states are counted down to −12 eV. A shell may have gaps between its marks, so its centre is a mean and needn't be a level. Weight in a distant band can pull a mark far out, and the centre too.", "The shares of the highest filled and the lowest empty state are means over any states that are degenerate with them. Those within 0.3 eV can differ, since a flatter band nearby can outweigh that state.", "These states are calculated without spin–orbit coupling, which would split Se 4p.", "The remaining notes are on the crystal's structure and ground state.", "The gap in r²SCAN is typically 20 to 30% too narrow, by our tests."], "caution": "Some of these results are doubtful; see the notes after them.", "values": {"filled_shells": {"H 1s": {"electrons_per_atom": 0.4, "centre_eV": -6.16, "lower_mark_eV": -6.9, "upper_mark_eV": -3.2}, "Se 4p": {"electrons_per_atom": 1.4, "centre_eV": -4.88, "lower_mark_eV": -5.2, "upper_mark_eV": -3.7}, "O 2p": {"electrons_per_atom": 5.0, "centre_eV": -1.97, "lower_mark_eV": -5.7, "upper_mark_eV": -0.2}}, "shares_within_0.3_eV_of_the_valence_band_top_percent": {"O 2p": 99, "the rest": 1}, "shares_within_0.3_eV_of_the_conduction_band_bottom_percent": {"O 2p": 28, "H 1s": 3, "the rest": 69}, "shares_of_the_highest_filled_state_percent": {"O 2p": 99, "the rest": 1}, "shares_of_the_lowest_empty_state_percent": {"O 2p": 24, "H 1s": 3, "the rest": 72}}, "structure": {"cell": {"a": 5.588, "b": 4.98, "c": 8.411, "beta": 107.28}, "sites": [["Li", "2a", 0.0607, 0, 0.3975], ["Li", "2a", 0.1843, 0.5114, 0.003], ["H", "2a", 0.4574, 0.8762, 0.3215], ["H", "2a", 0.5086, 0.115, 0.4509], ["Se", "2a", 0.2175, 0.012, 0.7924], ["O", "2a", 0.0542, 0.1336, 0.6107], ["O", "2a", 0.109, 0.1399, 0.9379], ["O", "2a", 0.1795, 0.6835, 0.7894], ["O", "2a", 0.4085, 0.9549, 0.4133], ["O", "2a", 0.4884, 0.5957, 0.1738]], "relaxed_in": "r²SCAN", "starting_structure": "a measured one from the Crystallography Open Database"}, "ground_state": {"method": "r²SCAN", "program": "our DFT code", "energy_above_hull_meV_per_atom": 2, "magnetic_order": "none"}, "notes_on_the_results": {"notes": ["The rest of the states lies in shells that aren't named, such as most elements' outer s, or in no orbital, as between the atoms. At the conduction-band bottom it is so large that the named shells are a poor description. Most metals' empty p shells aren't projected on, so their neighbours' counts and shares take in part of that weight."]}, "run_times": {"this_property": ["Our DFT code, r²SCAN single point with density of states (20 atoms, 75 k-points, 847-point k-mesh for the density of states): 39 s on 16 vCPUs (AMD EPYC)."]}}